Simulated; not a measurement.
{"formula": "NiRuIr6", "space_group": "P4/mmm", "property": "Mössbauer parameters", "of": {"nucleus": "99Ru"}, "method": {"name": "r²SCAN", "program": "dft", "known_error": "In our tests its isomer shifts missed 11 measured ones by 0.06 mm/s on average, of a range of 1.9."}, "notes": ["The parameters are for atoms at rest. Velocities are for the γ ray of 89.4 keV. The coupling is eQVzz, for the excited level's tabulated quadrupole moment Q of +231 mb (Stone, IAEA, INDC(NDS)-0833, 2021).", "The hyperfine field rests on the calculated magnetic order, leaves out its orbital and dipolar parts, which can be as large, and isn't given as a value. In our tests on two oxides, with parallel spins, it was 0.9 and 2.9 times the measured one.", "The isomer shift is against Ru metal, from the density at the nucleus by a straight line that is fitted to the measured shifts of 11 sites. Four of those are complex ions, which we calculated in salts of our own choice. We haven't compared this nucleus's calculated couplings with measured ones.", "Spin–orbit coupling is left out, which can move the gradients at and beside Ir. In our tests it moved some heavy elements' by next to nothing, and Bi's in Bi₂Se₃ by over half.", "The gradients are those of the magnetic state, whose order, uneven filling of the orbitals or slight distortion can give a site a gradient or an asymmetry that the structure's symmetry forbids.", "A range runs over a site's atoms, which the magnetic state makes differ.", "The remaining notes are on the crystal's structure and ground state.", "r²SCAN can give a metal moments that are too large, or that the real one lacks, and can choose the wrong order."], "caution": "Some of these results are doubtful; see the notes after them.", "structure": {"cell": {"a": 3.8, "c": 7.616}, "sites": [["Ni", "1a", 0, 0, 0], ["Ru", "1b", 0, 0, 0.5], ["Ir", "1c", 0.5, 0.5, 0], ["Ir", "1d", 0.5, 0.5, 0.5], ["Ir", "4i", 0, 0.5, 0.2505]], "relaxed_in": "r²SCAN", "starting_structure": "a calculated one from the Alexandria database"}, "values": {"sites": {"Ru": {"isomer_shift_mm_per_s": -0.16, "quadrupole_coupling_mm_per_s": -0.05, "Vzz_1e21_V_per_m2": {"from": -0.73, "to": -0.63}, "asymmetry": 0.06, "Vzz_axis": "along c", "contact_hyperfine_field_T": null}}}, "ground_state": {"method": "r²SCAN", "program": "dft", "energy_above_hull_meV_per_atom": 31, "magnetic_order": "antiferromagnetic"}, "notes_on_the_results": {"notes": ["At Ru, a coarser mesh of k-points changes the quadrupole coupling by 0.01 mm/s.", "At Ru the calculation gives a contact hyperfine field of size 0.0 to 0.7 T.", "By Löwdin's projections, Ru's d orbitals hold 7.19 electrons, and dxy + dx²−y² − (dxz + dyz)/2 − dz² is +0.01, with z along the axis of Vzz. These counts move charge from anions to cations, so they compare only between sites with like neighbours, and to about 0.03 electron. A positive imbalance makes Vzz more positive, but uneven p orbitals, which aren't counted, often outweigh it."]}, "run_times": {"this_property": ["r²SCAN single point with electric field gradients, 2 runs (32 atoms, spin-polarised): 78 s (112 k-points) and 2.7 min (224 k-points) on 16 vCPUs (AMD EPYC).", "r²SCAN single point (32 atoms, 200 k-points, spin-polarised): 2.6 min on 16 vCPUs (AMD EPYC).", "Together these used 1.8 vCPU-hours."]}}